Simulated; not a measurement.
{"material": "amorphous Al₆₇Li₃₃ oxide", "family": "silicate glasses and oxynitrides", "design": {"base": "Al", "second": "Li", "second_percent": 33, "third": null, "third_percent": 0, "fourth": null, "fourth_percent": 0, "nitrogen": 0}, "nominal_atomic_percent": {"Al": 30.88, "Li": 15.21, "O": 53.92}, "method": "One cell of this glass, which learned potentials quenched from the melt and DFT then relaxed. One cell's values scatter about the glass's. Springs kept the hot anions from pairing. So fast a quench leaves more disorder than a real glass has, and the composition may really crystallise or unmix. VASP then calculated the cells in r²SCAN+rVV10 at one k-point, without spin. A cell counts as relaxed if no force is over 0.15 eV/Å. A learned potential proposes how the ions follow a strain or a field, and directions in which it slides are pinned. That can leave one cell's modulus a fifth too high. The moduli are Voigt's averages, an upper bound. Neighbours are counted within 1.32 times the cation's usual distance to its three nearest anions, and their means are over the cations. The mean bond length averages each kind of bond's median. The formation energy is from the elements' crystals and molecules, whose runs had their own cutoff and k-meshes, with no correction. The electrons' responses are plain r²SCAN's. The spectrum is of independent electrons on a finer mesh, with the empty bands raised by HSE06's shift. Tauc's line is fitted where α is 30,000 to 200,000 per cm, and no gap is given where it ends well below the cells' lowest transitions. The index is at 633 nm, from ε∞ in a finite field, with that spectrum's dispersion.", "check_against_measurements": {"summary": "Against measurements on dense films and bulk glasses of oxides and oxynitrides, this method's mean error, and its root-mean-square error in a change, were: density 1% low and 5% (45 cases); Young's modulus 18% low and 21% (29 cases); index 1% high and 3% (34 cases); dielectric constant κ 3% low and 37% (76 cases); Tauc gap 13% low and 23% (31 cases, and 1 with no value). Over amorphous materials of all sorts, they were 1% high and 2% for 50 bond lengths, and 1% high and 13% for 53 coordination numbers. No formation energy or thermal conductivity was compared.", "properties": {"density": {"bar": "met", "least_change_taken_as_resolved": "12%"}, "Young's modulus": {"bar": "missed, with an error in a change of 21% (23% among films), against a bar of 11% and 64% for predicting no change", "least_change_taken_as_resolved": "26%"}, "refractive index": {"bar": "missed, with an error in a change of 4.1% among films, against a bar of 3.5% and 19% for predicting no change", "least_change_taken_as_resolved": "7%"}, "dielectric constant κ": {"bar": "missed, with an error in a change of 37% (45% among films), against a bar of 15% and 90% for predicting no change", "least_change_taken_as_resolved": "45%"}, "Tauc gap": {"bar": "missed, with an error in a change of 23%, against a bar of 9% and 39% for predicting no change", "least_change_taken_as_resolved": "26%"}, "mean bond length": {"bar": "missed, with an error in a change of 2.7% among films, against a bar of 2% and 22% for predicting no change", "least_change_taken_as_resolved": "4%"}, "mean coordination number": {"bar": "missed, with an error in a change of 13% (15% among films), against a bar of 10% and 69% for predicting no change", "least_change_taken_as_resolved": "17%"}}}, "atoms_in_the_cell": {"Al": 30, "Li": 16, "O": 53}, "density_g_per_cm3": 2.736, "youngs_modulus_gpa": 111.206, "mean_coordination": 4.13, "mean_bond_length_angstrom": 1.843, "formation_energy_ev_per_atom": -2.98, "static_dielectric_constant": 8.199, "refractive_index": 1.631, "tauc_gap_ev": 5.487, "bulk_modulus_gpa": 76.339, "shear_modulus_gpa": 44.227, "electronic_dielectric_constant": 2.619, "hse06_gap_between_levels_at_gamma_ev": 5.536, "failures": [], "structure_from_the_learned_potential": {"cubic_cell_side_angstrom": 10.229, "positions_angstrom": {"Al": [[2.229, 1.978, 1.089], [8.048, 6.023, 2.859], [4.39, 9.005, 0.592], [5.891, 2.154, 4.899], [6.655, 9.784, 6.134], [3.83, 2.816, 3.168], [1.592, 9.99, 10.046], [4.91, 0.575, 8.16], [9.357, 2.727, 7.584], [5.464, 9.484, 3.733], [6.32, 8.312, 9.013], [7.567, 2.938, 10.078], [7.811, 7.598, 5.201], [3.336, 5.636, 7.805], [1.81, 4.696, 4.912], [1.221, 0.4, 3.091], [8.769, 8.313, 0.869], [1.755, 7.097, 0.048], [0.2, 1.886, 4.972], [6.39, 5.814, 7.269], [4.72, 3.445, 9.98], [6.44, 2.803, 7.522], [6.914, 10.196, 0.865], [2.753, 8.405, 4.361], [0.229, 3.727, 9.915], [3.222, 0.812, 5.565], [0.452, 5.429, 7.583], [2.88, 6.026, 2.97], [6.589, 4.064, 2.413], [1.519, 8.154, 7.529]], "Li": [[5.414, 6.387, 4.544], [8.217, 4.438, 5.513], [0.387, 7.277, 5.168], [6.144, 7.172, 1.662], [10.024, 3.407, 2.807], [8.71, 7.75, 7.762], [0.392, 7.512, 2.804], [2.479, 4.463, 0.558], [4.297, 8.053, 6.623], [9.634, 10.144, 7.141], [9.456, 5.924, 0.255], [8.311, 0.244, 3.638], [2.083, 1.583, 8.202], [7.187, 5.465, 9.734], [9.266, 0.973, 1.608], [4.216, 6.102, 0.163]], "O": [[5.651, 9.056, 7.51], [9.431, 1.554, 6.323], [0.783, 5.366, 9.378], [6.74, 3.328, 5.842], [6.256, 5.767, 2.907], [5.472, 9.458, 1.978], [4.695, 6.203, 6.882], [3.89, 7.304, 3.569], [2.383, 8.172, 6.042], [5.25, 7.551, 0.041], [7.188, 6.912, 8.414], [7.891, 2.282, 8.459], [3.942, 9.743, 4.559], [1.569, 0.806, 5.041], [8.261, 8.973, 6.266], [8.807, 4.152, 10.224], [0.889, 9.489, 8.486], [0.593, 3.535, 4.64], [5.163, 2.262, 8.779], [2.025, 5.024, 6.697], [7.744, 9.072, 9.832], [0.123, 7.102, 7.128], [6.402, 4.415, 8.282], [6.056, 1.116, 6.789], [6.235, 3.955, 0.632], [9.87, 1.27, 3.418], [6.554, 0.517, 4.434], [2.683, 8.701, 0.407], [5.393, 10.063, 9.797], [4.092, 2.194, 4.944], [2.511, 7.086, 8.586], [6.234, 8.323, 4.809], [3.394, 0.568, 7.269], [2.713, 1.106, 9.876], [8.047, 6.744, 1.238], [1.408, 8.908, 3.382], [3.713, 4.708, 9.254], [7.539, 1.581, 0.919], [8.919, 7.147, 3.914], [3.181, 4.423, 3.717], [9.409, 4.395, 7.066], [7.285, 6.075, 5.794], [8.312, 4.285, 2.88], [5.652, 2.86, 3.218], [8.223, 9.522, 2.01], [2.621, 6.129, 1.255], [0.834, 0.484, 1.238], [1.433, 6.207, 4.011], [3.724, 3.127, 1.22], [1.056, 3.32, 1.142], [0.175, 7.689, 0.621], [0.507, 2.578, 8.653], [2.645, 1.497, 2.748]]}}, "structure_relaxed_by_dft": {"cubic_cell_side_angstrom": 10.239, "positions_angstrom": {"Al": [[2.23, 1.975, 1.093], [8.046, 6.024, 2.868], [4.392, 9.02, 0.591], [5.888, 2.159, 4.908], [6.66, 9.8, 6.138], [3.833, 2.817, 3.176], [1.596, 10.003, 10.054], [4.92, 0.577, 8.169], [9.368, 2.731, 7.587], [5.468, 9.497, 3.734], [6.324, 8.319, 9.02], [7.56, 2.952, 10.069], [7.823, 7.609, 5.217], [3.339, 5.633, 7.808], [1.811, 4.704, 4.912], [1.225, 0.405, 3.096], [8.776, 8.32, 0.87], [1.76, 7.098, 0.043], [0.199, 1.894, 4.977], [6.405, 5.805, 7.278], [4.717, 3.438, 9.995], [6.451, 2.802, 7.527], [6.92, 10.211, 0.852], [2.761, 8.412, 4.365], [0.224, 3.734, 9.926], [3.219, 0.807, 5.572], [0.45, 5.436, 7.592], [2.889, 6.031, 2.971], [6.592, 4.06, 2.416], [1.526, 8.16, 7.534]], "Li": [[5.42, 6.384, 4.565], [8.234, 4.444, 5.509], [0.388, 7.299, 5.168], [6.13, 7.192, 1.685], [10.03, 3.402, 2.805], [8.727, 7.784, 7.806], [0.391, 7.518, 2.808], [2.482, 4.463, 0.56], [4.305, 8.054, 6.627], [9.65, 10.158, 7.164], [9.464, 5.933, 0.257], [8.318, 0.243, 3.637], [2.092, 1.598, 8.212], [7.192, 5.483, 9.763], [9.277, 0.982, 1.603], [4.239, 6.092, 0.163]], "O": [[5.658, 9.072, 7.519], [9.437, 1.561, 6.324], [0.78, 5.379, 9.392], [6.737, 3.339, 5.847], [6.252, 5.763, 2.907], [5.478, 9.473, 1.977], [4.707, 6.199, 6.894], [3.9, 7.311, 3.576], [2.391, 8.184, 6.048], [5.252, 7.564, 0.041], [7.188, 6.916, 8.421], [7.905, 2.278, 8.458], [3.947, 9.752, 4.565], [1.567, 0.81, 5.044], [8.267, 8.987, 6.282], [8.81, 4.158, 10.231], [0.89, 9.488, 8.5], [0.593, 3.542, 4.643], [5.186, 2.258, 8.799], [2.023, 5.029, 6.703], [7.752, 9.071, 9.839], [0.127, 7.112, 7.136], [6.427, 4.409, 8.3], [6.061, 1.122, 6.793], [6.23, 3.958, 0.637], [9.884, 1.277, 3.419], [6.553, 0.522, 4.439], [2.687, 8.708, 0.396], [5.407, 10.069, 9.803], [4.091, 2.193, 4.953], [2.513, 7.083, 8.59], [6.25, 8.341, 4.812], [3.403, 0.571, 7.276], [2.724, 1.108, 9.889], [8.049, 6.752, 1.246], [1.417, 8.925, 3.389], [3.711, 4.693, 9.253], [7.542, 1.59, 0.898], [8.92, 7.154, 3.918], [3.182, 4.426, 3.717], [9.416, 4.402, 7.08], [7.289, 6.083, 5.798], [8.312, 4.285, 2.891], [5.655, 2.853, 3.22], [8.232, 9.541, 2.0], [2.636, 6.14, 1.252], [0.847, 0.488, 1.242], [1.443, 6.221, 4.016], [3.73, 3.126, 1.228], [1.057, 3.319, 1.138], [0.175, 7.692, 0.617], [0.504, 2.582, 8.663], [2.648, 1.5, 2.754]]}}, "run_times": ["melt and quench on the learned potential PET-MAD-S 1.6 (with VASP's single points, to correct its pressure), 6 runs (99 to 100 atoms): 6,442 to 6,664 s each on 4 vCPUs (AMD EPYC).", "r²SCAN+rVV10 relaxation in VASP, 6 runs (99 to 100 atoms): 223 to 460 s each on 16 vCPUs (AMD EPYC).", "r²SCAN response to a field in VASP, 4 runs (99 to 100 atoms): 722 to 886 s each on 16 vCPUs (AMD EPYC, Intel Xeon).", "r²SCAN+rVV10 force constants in VASP, 4 runs (99 to 100 atoms): 583 to 785 s each on 16 vCPUs (AMD EPYC).", "r²SCAN+rVV10 elastic constants in VASP, 6 runs (99 to 100 atoms): 568 to 972 s each on 16 vCPUs (AMD EPYC).", "HSE06 levels in VASP, 4 runs (99 to 100 atoms): 69 to 130 s each on 16 vCPUs (AMD EPYC, Intel Xeon).", "r²SCAN optical spectrum in VASP, 4 runs (99 to 100 atoms): 331 to 570 s each on 16 vCPUs (AMD EPYC, Intel Xeon)."]}